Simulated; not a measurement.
{"formula": "RaSrBiI", "space_group": "R3m", "property": "effective masses", "method": {"name": "r²SCAN+rVV10 without spin–orbit coupling or phonons, as the bare bands' conductivity masses, averaged over each edge's carriers at 300 K", "program": "The DFT code and BoltzTraP2 26.3.1", "known_error": "Without spin–orbit coupling, masses in compounds of Tl, Pb, Bi, Po or At can be far off, and in our tests on two lead chalcogenides were about four times the measured ones or more."}, "notes": ["A carrier's mass is the harmonic mean over directions.", "The distance to the next band is the least at one k-point, among the states within 0.1 eV of the edge.", "Spin–orbit coupling on its heavy atoms can change the masses markedly.", "Spin–orbit coupling splits a degenerate valence top, and can make the holes' density-of-states mass lighter.", "Coordinates of k are in the reciprocal axes of the conventional cell.", "The remaining notes are on the crystal's structure and ground state.", "Nearly all the compounds of Ra from which the hull is built are copies of like elements' compounds, so a missing competing phase is likelier than usual.", "Without spin–orbit coupling, the gap in r²SCAN+rVV10 of a compound of Pb, Bi or Po can be far wider than the real one, as it is in PbTe and Bi₂Te₃.", "With spin–orbit coupling a gap in r²SCAN+rVV10 is usually too narrow, so it needn't be nearer the real one than the gap without."], "caution": "Some of these results are doubtful; see the notes after them.", "structure": {"cell": {"a": 5.068, "c": 24.359}, "sites": [["Ra", "3a", 0, 0, 0], ["Sr", "3a", 0, 0, 0.4794], ["Bi", "3a", 0, 0, 0.7473], ["I", "3a", 0, 0, 0.2341]], "relaxed_in": "r²SCAN+rVV10", "starting_structure": "a guess, made by putting other elements into another crystal's structure, with its cell estimated from like compounds, by learned potentials and a fit to DFT's volumes"}, "values": {"electron_mass_mₑ": 0.41, "electron_masses_by_direction_mₑ": {"in the ab plane": 0.42, "along c": 0.39}, "electron_density_of_states_mass_mₑ": 1.0, "effective_density_of_conduction_states_at_300_K_per_cm3": 2.5e+19, "conduction_bottom_at": "zone-boundary point k = (0, 0.5, 1)", "distance_to_the_next_conduction_band_eV": 1.49, "hole_mass_mₑ": 2.0, "hole_masses_by_direction_mₑ": {"in the ab plane": 1.8, "along c": 2.7}, "hole_density_of_states_mass_mₑ": 3.1, "effective_density_of_valence_states_at_300_K_per_cm3": 1.4e+20, "valence_top_at": "Γ", "distance_to_the_next_valence_band_eV": 0.0}, "ground_state": {"method": "r²SCAN+rVV10", "program": "dft", "energy_above_hull_meV_per_atom": 27, "magnetic_order": "none"}, "notes_on_the_results": {"notes": ["Two bands meet at the valence top, to within 5 meV.", "HSE06 puts the conduction bottom at Γ, so the electrons' masses may differ from these."]}, "run_times": {"this_property": ["r²SCAN+rVV10 single point with band energies, 2 runs (4 atoms, 49 k-points): 43 s (bands at 35 k-points) and 89 s (bands at 207 k-points) on 4 vCPUs (Intel Xeon).", "r²SCAN+rVV10 single point with band energies, 4 runs (4 atoms, 49 k-points): from 20 s (bands at 254 k-points) to 32 s (bands at 320 k-points) on 16 vCPUs (Intel Xeon), summing to 1.7 min.", "BoltzTraP2, band interpolation and Boltzmann transport (4 atoms, 3 bands, 716 irreducible k-points): 18 s on 4 vCPUs (Intel Xeon).", "Together these used 38 vCPU-minutes."]}}